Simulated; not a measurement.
{"formula": "InPoI", "space_group": "P2_1/c", "property": "relaxed structure and formation energy", "method": {"name": "r²SCAN+rVV10", "program": "our DFT code", "known_error": "On layered crystals in our tests, it missed measured formation enthalpies by 0.08 eV per atom and volumes by 1.9% on average."}, "notes": ["A learned potential took the relaxation's first steps, and DFT finished it. No distortion of lower symmetry was looked for, except any that an order of spins or orbitals brings, so the crystal may be unstable against one.", "The values with spin–orbit coupling rest on a further run, with no atom moved. All the others leave it out. In our tests on six compounds, our DFT code and VASP differed by 0.01 eV per atom on average in the coupling's effect on the formation energy.", "The hull is built from a list of measured and predicted phases of these elements, in the same method. Most of those were relaxed by a learned potential and then loosely by DFT, which in a few left the potential's cell as it was.", "Without spin–orbit coupling, which lowers free atoms of Tl, Pb, Bi and Po, the cohesive energy is too high.", "The density takes Po's mass number as 209.", "Nearly all the compounds of Po from which the hull is built are copies of like elements' compounds, so a missing competing phase is likelier than usual.", "Polonium has no stable isotope, so this crystal is radioactive.", "Without spin–orbit coupling, the gap in r²SCAN+rVV10 of a compound of Pb, Bi or Po can be far wider than the real one, as it is in PbTe and Bi₂Te₃.", "With spin–orbit coupling a gap in r²SCAN+rVV10 is usually too narrow, so it needn't be nearer the real one than the gap without."], "structure": {"cell": {"a": 7.982, "b": 7.851, "c": 8.632, "beta": 117.37}, "sites": [["In", "4e", 0.0259, 0.1952, 0.3858], ["Po", "4e", 0.2102, 0.6357, 0.9394], ["I", "4e", 0.3338, 0.1074, 0.097]], "relaxed_in": "r²SCAN+rVV10", "before_relaxation": {"source": "a guess, made by putting other elements into another crystal's structure, with its cell estimated from like compounds, by learned potentials and a fit to DFT's volumes", "space_group": "P2_1/c", "cell": {"a": 8.333, "b": 7.971, "c": 8.567, "beta": 118.1}, "sites": [["In", "4e", 0.0315, 0.1913, 0.3806], ["Po", "4e", 0.197, 0.6383, 0.9456], ["I", "4e", 0.3265, 0.1108, 0.0996]]}}, "values": {"formation_energy_eV_per_atom": -0.454, "energy_above_hull_meV_per_atom": 0, "cohesive_energy_eV_per_atom": 2.64, "band_gap_eV": 1.56, "gap_is_direct": true, "least_direct_gap_eV": 1.56, "density_g_per_cm3": 6.23, "volume_Å3_per_atom": 40.03, "magnetic_order": "none", "formation_energy_with_spin_orbit_eV_per_atom": -0.412, "band_gap_with_spin_orbit_eV": 1.02, "least_direct_gap_with_spin_orbit_eV": 1.03, "dimensions_of_bonding": 2, "is_polar": false, "nearest_neighbours_Å": {"In–I": 2.77, "In–Po": 2.89}, "neighbours": {"In": "1 I at 2.77 Å and 3 Po (1 at 2.89, 1 at 2.92 and 1 at 2.94 Å)", "Po": "3 In (1 at 2.89, 1 at 2.92 and 1 at 2.94 Å)", "I": "1 In at 2.77 Å"}, "shortest_distances_of_other_pairs_Å": {"In–In": 3.77}, "lowest_mixture_of_other_formulas": [{"formula": "In3Po3I", "space_group": "Pnma", "share_of_atoms": 0.583, "formation_energy_eV_per_atom": -0.385, "structure_is_by_analogy": true}, {"formula": "InI3", "space_group": "C2/m", "share_of_atoms": 0.333, "formation_energy_eV_per_atom": -0.614, "structure_is_by_analogy": true}, {"formula": "Po", "space_group": "P3_221", "share_of_atoms": 0.083, "formation_energy_eV_per_atom": -0.024, "lies_below_the_elements_reference": true, "structure_is_by_analogy": true}], "energy_above_that_mixture_meV_per_atom": -23}, "notes_on_the_results": {"notes": ["The strongest bonds, judged by their lengths, form layers, and the shortest contact between those is Po–I at 3.99 Å.", "The formation energy is relative to fcc In, simple cubic Po and solid I₂.", "Another structure of this formula, one built by analogy with a form of InTeCl, in space group P2_1/c too but with its atoms arranged differently, lies 19 meV per atom above the crystal.", "The relaxed crystal is itself among the listed phases, one built by analogy with a form of InTeI.", "No moments survive from a start with parallel spins.", "The band gap is direct, at Γ."]}, "run_times": {"relaxation_and_ground_state": ["The learned potential PET-MAD, first guess at the structure, which DFT may not use (12 atoms): 15 s on 4 vCPUs (Intel Xeon).", "Our DFT code, r²SCAN+rVV10 single point, 2 runs (12 atoms): 42 s (16 k-points) and 81 s (3×3×3 k-mesh, spin-polarised) on 4 vCPUs (Intel Xeon).", "Our DFT code, r²SCAN+rVV10 relaxation, 2 runs (12 atoms): 60 s (90 k-points, 2 steps) and 3.9 min (3×3×3 k-mesh, 18 steps) on 16 vCPUs (Intel Xeon).", "Our DFT code, r²SCAN+rVV10 single point with band energies (12 atoms, 3×3×3 k-mesh, bands at 73 k-points): 36 s on 16 vCPUs (Intel Xeon).", "Our DFT code, r²SCAN+rVV10 single point with band energies (12 atoms, 3×3×3 k-mesh, bands at 5 k-points): 52 s on 4 vCPUs (Intel Xeon).", "Our DFT code, r²SCAN+rVV10+SOC single point with band energies, 2 runs (12 atoms, 16 k-points): 78 s (bands at 13 k-points) and 24 min (with a search for the band edges over many further k-points) on 16 vCPUs.", "Together these used 8.3 vCPU-hours."]}}